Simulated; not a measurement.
{"molecule": "Ti(SH)", "what": "How (sulfanyl)titanium ionises, takes up an electron and breaks into ions, in the gas", "formula": "HSTi", "ligands": {"SH": "sulfanyl"}, "about": "Each species is calculated as one molecule in vacuum, in its lowest form found. Molecules are chosen to fill series, and some have never been made.", "series": ["The ions of M(SH), in the gas", "The ions of TiX, in the gas", "The ions of Ti(SH)ₙ, in the gas", "Ions by the loss of SH from M(SH), in the gas", "Ions by the loss of X from TiX, in the gas", "Ions by the loss of SH from Ti(SH)ₙ, in the gas"], "method": {"program": "PySCF 2.15.1, with density fitting. Our own code converges most of its orbitals, by direct minimisation, moves the atoms, and does some of its sums in a faster order.", "structures": "Relaxed in ωB97X-D3(BJ) and def2-TZVP (def2-SVP on C and H past 12 atoms), with core potentials beyond Kr, and with diffuse s and p functions for an anion. Differences of its forces gave the harmonic vibrations. Hirshfeld's charges and spins rest on spherical, spin-restricted Hartree–Fock atoms in their ground configurations, with fractional fillings.", "search": "A neutral's shapes, conformers and spins were searched with the learned potential OrbMol-v2, and then with DFT. Each ion was relaxed in its likely spins, first in def2-SVP, from the neutral's structure, from forms that the potential proposed and, with up to 8 atoms, from stretched and bent ones. It's the lowest form that any start reached, even if its bonds changed. Other isomers weren't searched for, and may lie lower.", "energies": "Differences of single points on those structures, with all electrons and scalar relativity (X2C), in x2c-TZVPPall with diffuse s, p and d functions (on H, x2c-TZVPall with a diffuse s). Each electronic state is the lowest found in ωB97X-D3(BJ), and the other methods start from it. Open shells are unrestricted, and so is a singlet where that was found to lower it. The main method is ωB97M-V, whose VV10 term is added after convergence, and B2GP-PLYP is a double hybrid. Each species has the spin that is lowest in ωB97M-V, unless all three other functionals put another lower. PBE0, and r²SCAN more so, tend to spread a hole or an extra electron too widely, which makes such ions too stable. An anion counts only if it holds its electron, in ωB97M-V and at its own structure, since the energy of one that doesn't depends on the basis.", "CCSD(T)": "On BHandHLYP's determinant of the same state, in x2c-QZVPPall with diffuse s to f functions (on H, x2c-TZVPPall with diffuse s and p). The empty orbitals are cut to the natural ones with fillings over about 10⁻⁴, and MP2 adds the rest. The valence is correlated, with the outer core of groups 1 to 12 and the filled d shell of groups 13 and 14. It isn't extrapolated to a complete basis.", "shared_terms": "Every method's value includes the same spin–orbit shift, from two-component X2C with Boettger's screening, in a split-valence basis, with 30% exact and 70% non-collinear Slater exchange, whose spin part is scaled where a transition metal's spin would otherwise change. In tests that scaling itself lowered a state by up to 0.14 eV (2% of an ionisation energy), and which states had it isn't recorded. The shift can also miss much of a degenerate level's lowering, which matters most in small radicals of heavy metals. Adiabatic values and thresholds are for 0 K, with the same unscaled zero-point energies. Vertical ones have none. An affinity is positive where the anion lies below the neutral.", "neutrals_whose_search_was_refined_in_PBE0-D3(BJ)_in_dft": ["SH"]}, "checks_against_measurements": ["On 24 measured vertical ionisation energies of transition metals' compounds (d⁰ and d¹⁰ halides and oxides, metallocenes and two carbonyls), ωB97M-V is off by a mean of 0.22 eV (2.3%), which passes the limit of 5% that was set beforehand, as do its trends. It had no case like this one, so this counts as unchecked.", "On 23 measured adiabatic ionisation energies of transition metals' compounds (small oxides, carbonyls, Cp compounds and three monofluorides), ωB97M-V is off by a mean of 0.22 eV (2.9%), which passes the limit of 5% that was set beforehand, as do its trends. It had no case like this one, so this counts as unchecked.", "On 36 measured adiabatic electron affinities of transition metals' compounds (mostly oxides and carbonyls, with only two halides), ωB97M-V is off by a mean of 0.20 eV (9.8%), which passes the limit of 12% that was set beforehand, as do its trends. It had no case like this one, so this counts as unchecked.", "On 14 measured vertical detachment energies (two thirds of them of metal halides' closed-shell anions), ωB97M-V is off by a mean of 0.13 eV (2.7%), but that is too few to judge. It gave no value for 1 more. Its mean signed error is -2.0%, and its largest is 0.22 eV. Its differences between related molecules are 17% off, and 5 of the 5 that are clearly not zero have the right sign. The other methods' mean errors are PBE0-D3(BJ) 11.1% on 14, r²SCAN-D4 15.0% on 14, B2GP-PLYP-D3(BJ) 5.4% on 14, CCSD(T) 1.2% on 14.", "On 16 measured thresholds of dissociative ionisation (of halomethanes, three hydrides and three carbonyls), ωB97M-V is off by a mean of 0.25 eV (2.1%), which passes the limit of 3% that was set beforehand, as do its trends. It had no case like this one, so this counts as unchecked.", "Vertical affinities and the other thresholds have no check of their own."], "check_of_the_search": "120 of these molecules, of up to 25 atoms, were drawn at random and calculated again from other starts, with twice the search. Of 63 main-group ones, 59 kept their ionisation energies and adiabatic affinity within 0.05 eV (about 0.5% of an ionisation energy), and in 1 a value changed by over 0.2 eV or only one search found the ion. Of 57 with a transition metal, 54 kept their ionisation energies and adiabatic affinity within 0.05 eV (about 0.5% of an ionisation energy), and in none a value changed by over 0.2 eV or only one search found the ion.", "check_in_a_second_code": "Psi4 1.11 repeated ωB97M-V's single points for 56 small molecules drawn at random, from its own first guess and with no search for the electronic state. Of 99 adiabatic ionisation energies and affinities, 88 agree within 0.02 eV (about 0.2% of an ionisation energy, or 1% of an affinity), and 9 differ by over 0.1 eV. In 8 of those Psi4's total energies are the higher, as they would be if it stopped in a higher state. The median difference is 0.3 meV. ", "doubts": ["Some of these results are doubtful; see the notes after them."], "ionisation": {"vertical_ionisation_energy": {"eV": {"ωB97M-V": 6.63, "PBE0-D3(BJ)": 6.76, "r²SCAN-D4": 6.85, "B2GP-PLYP-D3(BJ)": 6.65, "CCSD(T)": 6.71}, "agreement": "They agree on its sign, and span 0.22 eV (3% of ωB97M-V's).", "of_which_eV": {"spin–orbit": 0.0}}, "adiabatic_ionisation_energy": {"eV": {"ωB97M-V": 6.6, "PBE0-D3(BJ)": 6.72, "r²SCAN-D4": 6.81, "B2GP-PLYP-D3(BJ)": 6.63, "CCSD(T)": 6.68}, "agreement": "They agree on its sign, and span 0.21 eV (3% of ωB97M-V's).", "of_which_eV": {"zero-point": 0.01, "spin–orbit": 0.0}}, "the_ion's_relaxation_from_the_neutral's_structure_in_ωB97M-V_eV": -0.04, "the_orbital_that_is_emptied_in_ωB97M-V": {"percent_on": {"Ti 3d": 91, "beyond the free atoms' filled and partly filled shells": 5}, "rms_radius_Å": 1.1, "without_that_electron_it_is_a": "triplet"}}, "attachment": {"vertical_electron_affinity": {"eV": {"ωB97M-V": 1.04, "PBE0-D3(BJ)": 0.87, "r²SCAN-D4": 0.8, "B2GP-PLYP-D3(BJ)": 1.0, "CCSD(T)": 1.19}, "agreement": "They agree on its sign, and span 0.39 eV (37% of ωB97M-V's).", "of_which_eV": {"spin–orbit": 0.0}}, "adiabatic_electron_affinity": {"eV": {"ωB97M-V": 1.09, "PBE0-D3(BJ)": 0.9, "r²SCAN-D4": 0.81, "B2GP-PLYP-D3(BJ)": 1.06, "CCSD(T)": 1.23}, "agreement": "They agree on its sign, and span 0.42 eV (39% of ωB97M-V's).", "of_which_eV": {"zero-point": 0.01, "spin–orbit": 0.0}}, "anion's_vertical_detachment_energy": {"eV": {"ωB97M-V": 1.13, "PBE0-D3(BJ)": 0.95, "r²SCAN-D4": 0.87, "B2GP-PLYP-D3(BJ)": 1.09, "CCSD(T)": 1.27}, "agreement": "They agree on its sign, and span 0.40 eV (35% of ωB97M-V's).", "of_which_eV": {"spin–orbit": 0.0}}, "the_ion's_relaxation_from_the_neutral's_structure_in_ωB97M-V_eV": -0.04, "the_extra_electron's_orbital_in_the_relaxed_anion_in_ωB97M-V": {"percent_on": {"Ti 4s": 77, "Ti 3d": 5, "beyond the free atoms' filled and partly filled shells": 14}, "rms_radius_Å": 2.6, "without_that_electron_it_is_a": "quartet"}}, "breaking": {"a_threshold_is": "The least energy that an electron has to bring, for two parts at rest in their lowest forms. An ion can appear later than that, since no barrier or rate of breaking is calculated, and attachment happens only at the molecule's resonances, which aren't calculated either. A negative threshold means that the step gives out energy. To break a bond into neutrals or an ion pair, an electron usually has to excite the molecule first, which can take several eV more than the energy given. Only the breaks that are listed were calculated, and another, such as one within a ligand or the loss of H2 or HX, may need less.", "breaks": [{"parts": [{"species": "Ti", "name": "titanium atom", "spins": {"Ti": "triplet", "Ti⁺": "quartet", "Ti⁻": "quartet"}, "in_ωB97M-V_eV": {"adiabatic ionisation energy": 6.6, "adiabatic electron affinity": 0.06}}, {"species": "SH", "name": "sulfanyl radical", "spins": {"SH": "doublet", "SH⁺": "triplet", "SH⁻": "singlet"}, "in_ωB97M-V_eV": {"adiabatic ionisation energy": 10.39, "adiabatic electron affinity": 2.27}}], "thresholds": [{"bond dissociation energy at 0 K": "Ti(SH) → Ti + SH", "eV": {"ωB97M-V": 3.08, "PBE0-D3(BJ)": 3.5, "r²SCAN-D4": 3.91, "B2GP-PLYP-D3(BJ)": 3.04, "CCSD(T)": 3.0}, "agreement": "They agree on its sign, and span 0.91 eV (30% of ωB97M-V's).", "of_which_eV": {"zero-point": -0.05, "spin–orbit": -0.03}}, {"dissociative ionisation": "e⁻ + Ti(SH) → Ti⁺ + SH + 2 e⁻", "eV": {"ωB97M-V": 9.68, "PBE0-D3(BJ)": 9.92, "r²SCAN-D4": 10.02, "B2GP-PLYP-D3(BJ)": 9.86, "CCSD(T)": 10.08}, "agreement": "They agree on its sign, and span 0.40 eV (4% of ωB97M-V's).", "of_which_eV": {"zero-point": -0.05, "spin–orbit": -0.02}, "dissociation_energy_of_Ti(SH)⁺_into_these_in_ωB97M-V_eV": 3.08}, {"dissociative ionisation": "e⁻ + Ti(SH) → Ti + SH⁺ + 2 e⁻", "eV": {"ωB97M-V": 13.47, "PBE0-D3(BJ)": 13.86, "r²SCAN-D4": 14.28, "B2GP-PLYP-D3(BJ)": 13.33, "CCSD(T)": 13.34}, "agreement": "They agree on its sign, and span 0.95 eV (7% of ωB97M-V's).", "of_which_eV": {"zero-point": -0.06, "spin–orbit": 0.0}, "dissociation_energy_of_Ti(SH)⁺_into_these_in_ωB97M-V_eV": 6.87}, {"dissociative attachment": "e⁻ + Ti(SH) → Ti⁻ + SH", "eV": {"ωB97M-V": 3.02, "PBE0-D3(BJ)": 3.12, "r²SCAN-D4": 3.07, "B2GP-PLYP-D3(BJ)": 3.15, "CCSD(T)": 3.09}, "agreement": "They agree on its sign, and span 0.13 eV (4% of ωB97M-V's).", "of_which_eV": {"zero-point": -0.05, "spin–orbit": -0.02}, "dissociation_energy_of_Ti(SH)⁻_into_these_in_ωB97M-V_eV": 4.12}, {"dissociative attachment": "e⁻ + Ti(SH) → Ti + SH⁻", "eV": {"ωB97M-V": 0.82, "PBE0-D3(BJ)": 1.31, "r²SCAN-D4": 1.7, "B2GP-PLYP-D3(BJ)": 0.86, "CCSD(T)": 0.75}, "agreement": "They agree on its sign, and span 0.95 eV (116% of ωB97M-V's).", "of_which_eV": {"zero-point": -0.05, "spin–orbit": 0.0}, "dissociation_energy_of_Ti(SH)⁻_into_these_in_ωB97M-V_eV": 1.91}, {"ion pair": "e⁻ + Ti(SH) → Ti⁺ + SH⁻ + e⁻", "eV": {"ωB97M-V": 7.42, "PBE0-D3(BJ)": 7.73, "r²SCAN-D4": 7.81, "B2GP-PLYP-D3(BJ)": 7.68, "CCSD(T)": 7.83}, "agreement": "They agree on its sign, and span 0.41 eV (6% of ωB97M-V's).", "of_which_eV": {"zero-point": -0.05, "spin–orbit": 0.0}}]}], "notes": ["In ωB97M-V the lowest dissociative ionisation here is e⁻ + Ti(SH) → Ti⁺ + SH + 2 e⁻, at 9.68 eV. It's the lowest in the other methods too.", "In ωB97M-V the lowest dissociative attachment here is e⁻ + Ti(SH) → Ti + SH⁻, at 0.82 eV. It's the lowest in the other methods too."]}, "structures": [{"species": "Ti(SH)", "spin": "quartet", "⟨S²⟩_in_ωB97M-V": 3.76, "spins_relaxed": ["doublet", "quartet"], "electronic_energies_of_other_low_spins_over_this_one_eV": {"doublet": {"ωB97M-V": 0.27, "PBE0-D3(BJ)": 0.51, "r²SCAN-D4": 0.57, "B2GP-PLYP-D3(BJ)": 0.35, "note": "This is a mixture of spins (⟨S²⟩ is 1.53 in ωB97M-V), so the pure doublet's gap may differ much."}}, "starts_relaxed": {"by the learned potential": 18, "by DFT": 10}, "in_ωB97X-D3(BJ)": {"parts": [{"part": "Ti", "count": 1, "Hirshfeld_charge_e": 0.27, "Hirshfeld_spin": 2.94}, {"part": "SH", "count": 1, "distances_Å": {"Ti–S": 2.34}, "Hirshfeld_charge_e": -0.27, "Hirshfeld_spin": 0.06}], "zero_point_energy_eV": 0.22, "harmonic_wavenumbers_cm⁻¹": "377 458 2709", "atoms_Å": "Ti 0.000 0.000 0.000; S -1.242 1.316 -1.484; H -0.195 1.942 -2.050"}}, {"species": "Ti(SH)⁺", "spin": "triplet", "⟨S²⟩_in_ωB97M-V": 2.01, "spins_relaxed": ["singlet", "triplet", "quintet"], "electronic_energies_of_other_low_spins_over_this_one_eV": {"singlet": {"ωB97M-V": 0.44, "PBE0-D3(BJ)": 0.46, "r²SCAN-D4": 0.52, "B2GP-PLYP-D3(BJ)": 0.49, "note": "This is a mixture of spins (⟨S²⟩ is 1.00 in ωB97M-V), so the pure singlet's gap may differ much. It's probably about twice as large."}}, "starts_relaxed": {"by the learned potential": 22, "by DFT": 10}, "in_ωB97X-D3(BJ)": {"parts": [{"part": "Ti", "count": 1, "Hirshfeld_charge_e": 1.03, "Hirshfeld_spin": 1.99}, {"part": "SH", "count": 1, "distances_Å": {"Ti–S": 2.252}, "Hirshfeld_charge_e": -0.03, "Hirshfeld_spin": 0.01}], "zero_point_energy_eV": 0.226, "harmonic_wavenumbers_cm⁻¹": "458 490 2705", "atoms_Å": "Ti 0.000 0.000 0.000; S -1.190 1.282 -1.418; H -0.181 1.939 -2.020"}}, {"species": "Ti(SH)⁻", "spin": "triplet", "⟨S²⟩_in_ωB97M-V": 2.03, "spins_relaxed": ["singlet", "triplet", "quintet"], "electronic_energies_of_other_low_spins_over_this_one_eV": {"singlet": {"ωB97M-V": 0.43, "PBE0-D3(BJ)": 0.45, "r²SCAN-D4": 0.48, "B2GP-PLYP-D3(BJ)": 0.5, "note": "This is a mixture of spins (⟨S²⟩ is 1.01 in ωB97M-V), so the pure singlet's gap may differ much. It's probably about twice as large."}}, "starts_relaxed": {"by the learned potential": 42, "by DFT": 12}, "in_ωB97X-D3(BJ)": {"parts": [{"part": "Ti", "count": 1, "Hirshfeld_charge_e": -0.56, "Hirshfeld_spin": 1.96}, {"part": "SH", "count": 1, "distances_Å": {"Ti–S": 2.449}, "Hirshfeld_charge_e": -0.43, "Hirshfeld_spin": 0.04}], "zero_point_energy_eV": 0.21, "harmonic_wavenumbers_cm⁻¹": "281 412 2695", "atoms_Å": "Ti 0.000 0.000 0.000; S -1.409 1.325 -1.503; H -0.379 1.936 -2.115"}}], "notes_on_the_results": {"doubts": ["ωB97M-V is 0.41 eV from CCSD(T) for e⁻ + Ti(SH) → Ti⁺ + SH⁻ + e⁻ (and over 0.35 eV for 1 more threshold), so the main value is unsure.", "The methods disagree on the spin of Ti: the quintet is lower in r²SCAN-D4, by up to 0.37 eV. The relaxed Ti is taken as the triplet in every method.", "The lowest state of Ti(SH)⁺ at the neutral's structure differs from the neutral's by more than one electron's orbital, so a spectrum's first strong band may be another's."]}, "run_times": ["search over shapes, conformers and spins, with the learned potential OrbMol-v2 (3 atoms): 10 s on 4 vCPUs (AMD EPYC).", "ωB97X-D3(BJ) relaxations of a neutral species, with its vibrations, and its single points in four functionals and with spin–orbit coupling, and its ions at that structure, its Hartree–Fock orbitals and its dipole in small fields, in PySCF, 3 runs (1 to 3 atoms): 40 to 428 s each on 4 vCPUs (AMD EPYC).", "CCSD(T) in a quadruple-zeta basis, in PySCF, 9 runs (1 to 3 atoms): 8 to 181 s each on 4 vCPUs (AMD EPYC, Intel Xeon).", "search over the ions' shapes, conformers and spins, with the learned potential OrbMol-v2 (3 atoms): 16 s on 4 vCPUs (AMD EPYC).", "ωB97X-D3(BJ) relaxations of a cation, with its vibrations, and its single points in four functionals and with spin–orbit coupling, in PySCF, 3 runs (1 to 3 atoms): 25 to 186 s each on 4 vCPUs (AMD EPYC, Intel Xeon).", "ωB97X-D3(BJ) relaxations of an anion, with its vibrations, and its single points in four functionals and with spin–orbit coupling, in PySCF, 3 runs (1 to 3 atoms): 28 to 768 s each on 4 vCPUs (AMD EPYC)."]}